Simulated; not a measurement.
{"formula": "TbMnSi", "space_group": "Pnma", "property": "orbital make-up of the electronic states", "method": {"name": "r²SCAN, with Löwdin's projections of the states", "program": "our DFT code", "known_error": "In our tests on 61 crystals, our DFT code and VASP agreed within 0.05 eV on a centre and 1 point on a share nine times in ten, but another choice of orbitals often changes a share by 10 to 60% of itself, and typically moves a centre by 0.1 eV, or by 0.3 for an early metal's d and 0.7 for a metal's p."}, "notes": ["Our DFT code projects the states on free atoms' orbitals, made orthogonal by Löwdin's method, and our own script averages over energy, so counts and shares are approximate.", "A shell's centre is the mean energy of the middle 80% of its filled states, over all its element's atoms, and its marks are the means around their 10% and 90% points. Its count includes its share of the bonds, so a formally empty shell has one too.", "Energies are from the Fermi level, and states are counted down to −12 eV, or −17 for Tb 5d and Si 3p. A shell may have gaps between its marks, so its centre is a mean and needn't be a level. Weight in a distant band can pull a mark far out, and the centre too.", "Densities of states are of both spins, and are converged to about 5%, except beside narrow peaks and in dips. Those at the Fermi level are averaged over about 0.1 eV, so beside a steep edge they take in its tail.", "The rest of the states lies in shells that aren't named, such as most elements' outer s, or in no orbital, as between the atoms. Most metals' empty p shells aren't projected on, so their neighbours' counts and shares take in part of that weight.", "The d shell of Tb is wide enough to take in part of the neighbours' states, so its weight in the filled states and at the Fermi level can be too high.", "The remaining notes are on the crystal's structure and ground state.", "A real form can lie above another if it is made at high pressure or temperature. DFT can also misrank two forms, as r²SCAN puts rutile above anatase, and hcp Co above bcc.", "Tb is calculated as trivalent, with its 4f electrons held in the core, so their moment and levels are left out. Its PAW file is pslibrary's, regenerated with an added f projector that was set by agreement with VASP.", "r²SCAN can give a metal moments that are too large, or that the real one lacks, and can choose the wrong order.", "r²SCAN's large moments on Mn made several metals' volumes over 5% too large in our tests."], "caution": "The crystal's structure or ground state is in some doubt; see the notes after the results.", "values": {"filled_shells": {"Tb 5d": {"electrons_per_atom": 2.3, "centre_eV": -2.27, "lower_mark_eV": -6.6, "upper_mark_eV": -0.2}, "Mn 3d": {"electrons_per_atom": 5.5, "centre_eV": -3.07, "lower_mark_eV": -4.2, "upper_mark_eV": -1.1}, "Si 3p": {"electrons_per_atom": 3.3, "centre_eV": -2.66, "lower_mark_eV": -4.6, "upper_mark_eV": -1.1}}, "states_at_the_fermi_level_per_eV_per_atom": 0.7, "mean_states_per_eV_per_atom_in_ranges_from_the_fermi_level": {"−1.5 to 0 eV": 0.58, "−0.3 to 0 eV": 0.69, "0 to 0.3 eV": 0.63, "0 to 1.5 eV": 0.73}, "shares_at_the_fermi_level_percent": {"Tb 5d": 48, "Mn 3d": 34, "Si 3p": 7, "the rest": 11}, "states_at_the_fermi_level_per_eV_per_atom_of_its_element": {"Tb 5d": 1.01, "Mn 3d": 0.72, "Si 3p": 0.14}}, "structure": {"cell": {"a": 7.005, "b": 4.141, "c": 7.955}, "sites": [["Tb", "4c", 0.0164, 0.25, 0.1846], ["Mn", "4c", 0.1457, 0.25, 0.5624], ["Si", "4c", 0.2805, 0.25, 0.8874]], "relaxed_in": "r²SCAN", "starting_structure": "a measured one from the Crystallography Open Database"}, "ground_state": {"method": "r²SCAN", "program": "our DFT code", "energy_above_hull_meV_per_atom": 12, "magnetic_order_without_4f_moments": "antiferromagnetic"}, "notes_on_the_results": {"notes": ["Within 1.5 eV of the Fermi level the density of states, per eV and atom and averaged over about 0.1 eV, is highest (1.18) at +1.00 eV. Within 1.5 eV of the Fermi level it is lowest (0.32) at −0.65 eV.", "The remaining notes are on the crystal's structure and ground state.", "The crystal lies 12 meV per atom above another structure of this formula, a measured one (COD 1540847) in space group P4/nmm."]}, "run_times": {"this_property": ["Our DFT code, r²SCAN single point with density of states (12 atoms, 225 k-points, 1,440-point k-mesh for the density of states, spin-polarised): 2.5 min on 16 vCPUs (AMD EPYC)."]}}